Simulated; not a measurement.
{"formula": "Sr4AuIn", "space_group": "Pnma", "property": "magnetic ground state among collinear orders", "method": {"name": "r²SCAN", "program": "dft", "known_error": "On metals with no moment on V to Ni or in an f shell in our tests, it told rightly whether a magnet has a net moment or is an antiferromagnet in 4 of 7, gave moments to 7 of 18 that have no magnetic order, and made weak magnets' moments several times too large. Its competing phases and elements may have used any of our builds. Put on one zero, their energies agreed within 0.13 meV per atom in nine of ten, but about one magnetic run in fifty ended in another state."}, "notes": ["The moments are spins alone, and a site's is that within a sphere whose radius is about 0.4 of its atom's shortest bond.", "A label such as Sr1 counts that element's sites, in the structure's order.", "The values with spin–orbit coupling rest on a further run, with no atom moved and the spins started along c. All the others leave it out."], "caution": "Some of these results are doubtful; see the notes after them.", "values": {"magnetic_order": "ferromagnetic", "kind_of_order_is_decided_in_this_method": false, "net_moment_μB_per_formula_unit": 0.58, "magnetisation_T": 0.03, "site_moments_μB": {"Sr1": 0.03, "Sr2": 0.04, "In": 0.07}, "spin_polarisation_at_fermi_level_percent": -4, "with_spin_orbit": {"net_spin_moment_μB_per_formula_unit": 0.44}, "without_it_on_the_same_k_points": {"net_spin_moment_μB_per_formula_unit": 0.5}, "list_of_orders": [{"order": "parallel spins", "energy_meV_per_magnetic_atom": 0}, {"order": "no moments", "energy_meV_per_magnetic_atom": 6.6}]}, "structure": {"cell": {"a": 9.309, "b": 4.466, "c": 21.834}, "sites": [["Sr", "4c", 0.0153, 0.25, 0.0705], ["Sr", "4c", 0.0073, 0.25, 0.7745], ["Sr", "4c", 0.1358, 0.25, 0.5555], ["Sr", "4c", 0.1558, 0.25, 0.3563], ["Au", "4c", 0.2423, 0.25, 0.9541], ["In", "4c", 0.2823, 0.25, 0.1874]], "relaxed_in": "r²SCAN", "starting_structure": "a calculated one from the Alexandria database"}, "ground_state": {"method": "r²SCAN", "program": "dft", "energy_above_hull_meV_per_atom": 61}, "notes_on_the_results": {"notes": ["By their coarse meshes of k-points, the list's energies can be several meV off.", "The polarisation is averaged over about 0.1 eV, and is negative since it favours the minority spin.", "The magnetic order is undecided, since a rougher run with opposed spins, which are slight within the atomic spheres, ended near or below parallel spins and wasn't followed up. The values are for the lowest of the other states. DFT often gives a metal weak moments that the real one lacks, so this one's may not be real.", "No state is clearly lower than this one, of those found from seven collinear starts. The list's distances and energies, per magnetic atom, are from rougher runs with fewer k-points, on the structure relaxed from parallel spins. With the two compared states relaxed and with the full k-points, the best other state lies 5.3 meV per magnetic atom higher. Most of the moment lies outside the spheres of the atoms that count as magnetic, so these energies aren't couplings between those atoms' spins. One rougher run, whose opposed spins are slight within the atomic spheres, ended 1.1 meV per magnetic atom below parallel spins, and isn't counted among the other states. So parallel spins may lead by less or not at all. The atoms that count as magnetic here are half of the Sr and all of the In."]}}